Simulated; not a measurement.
{"material": "amorphous Si₀.₈Ga₀.₂O₁.₃₈N₀.₃₅ on 4H-SiC", "family": "amorphous insulators on GaN and silicon carbide", "design": {"channel": "4H-SiC", "host": "Si", "guest": "Ga", "share": 0.2, "nitrogen": 0.2}, "what": "one periodic stack of amorphous Si₀.₈Ga₀.₂O₁.₃₈N₀.₃₅ and 4H-SiC(0001), with two interfaces", "formula": "Ga8C120H24N16O64Si152", "method": "Quenched from the melt with the learned potential PET-MAD, and partly relaxed in r²SCAN with the channel's inner planes held. The barriers use this stack's line-up, HSE06 edges for the channel, and dielectric-dependent PBE0 edges for the vibrating glass. The channel is two mirrored halves, whose backs are capped with hydrogen and face each other across a gap.", "check_against_measurements": {"summary": "Barriers for holes were compared with 18 photoemission values from three groups, mostly of simple oxides on GaN. A change of insulator within one group's values was 0.63 eV off, against 1.03 eV for predicting no change, but among the metal oxides alone it was hardly better than predicting no change. Barriers for electrons failed the same check (1.6 eV off, no better than no change), and oxynitrides, the interface's own dipole and the other properties are unchecked.", "properties": {"barrier for holes": {"bar": "missed, with an error in a change of 0.63 eV, where 0.5 was allowed and predicting no change gives 1.03", "least_change_taken_as_resolved": "0.65 eV"}}, "failed": {"barrier for electrons": "an error in a change of 1.63 eV, against a bar of 0.50 and 1.60 for predicting no change"}}, "known_limit": "Against 12 measured cases on GaN and SiC, ten of this method's conduction edges were within about 0.8 eV, as often high as low. MgO's was about 3 eV too low, and that of an oxide of Al and Ti 1.5 eV too high. So a change in the barrier for electrons between insulators was no better than predicting none.", "caveats": ["By our own rule, a cell is partly crystallised if its cations' strongest Bragg peak is over half a perfect crystal's. Glassy ones have 0.15 to 0.4 of it, and some lie between.", "The hybrid's gaps of these glasses can miss those of real films by about 2 eV either way. Silica's is 9.9 eV against a measured 8.9 (Afanas'ev and Stesmans, 2000), and MgO's barriers on GaN are 2.3 eV for holes and 0.1 for electrons, against a measured 1.2 and 2.8 (Supardan and colleagues, 2019)."], "against_photoemission": "This very pair wasn't compared. In the check's SiO₂ on 4H-SiC, the insulator's conduction edge over the channel's valence edge is 0.13 eV above one group's measured value, and the barrier for holes is 0.88 eV above one group's measured value. Nitrogen moves the valence edge, and this design may miss by another amount.", "quench_ps": 13.8, "partly_crystallised": false, "strongest_bragg_peak_of_the_cations": 0.257, "barriers_ev": {"electrons": 1.549, "holes": 2.106}, "r2scan_gap_at_one_k_point_ev": 1.782, "largest_force_left_ev_angstrom": 0.237, "structure_from_learned_potential": {"lattice_angstrom": [[9.228, 5.328, 0.0], [-9.228, 5.328, 0.0], [0.0, 0.0, 44.862]], "sites_fractional": [["Si", 0.0014, 0.5041, 0.6118], ["Si", 0.1721, 0.8386, 0.611], ["Si", 0.9998, 0.01, 0.613], ["Si", 0.1752, 0.3431, 0.6114], ["Si", 0.3431, 0.6705, 0.6107], ["Si", 0.3358, 0.167, 0.6114], ["Si", 0.5043, 0.5096, 0.6118], ["Si", 0.6689, 0.8383, 0.6082], ["Si", 0.504, 0.0012, 0.6107], ["Si", 0.6673, 0.3339, 0.6091], ["Si", 0.8377, 0.6674, 0.6128], ["Si", 0.8345, 0.1725, 0.6109], ["C", 0.1706, 0.6696, 0.5985], ["C", 0.3376, 0.0031, 0.5963], ["C", 0.1694, 0.1711, 0.5985], ["C", 0.3379, 0.5035, 0.5958], ["C", 0.5028, 0.8375, 0.5952], ["C", 0.5004, 0.3378, 0.5984], ["C", 0.6734, 0.671, 0.5971], ["C", 0.8361, 0.0068, 0.597], ["C", 0.6685, 0.1678, 0.596], ["C", 0.8353, 0.5031, 0.5964], ["C", 0.0022, 0.8397, 0.5994], ["C", 0.0041, 0.3379, 0.5978], ["Si", 0.1673, 0.6669, 0.5554], ["Si", 0.3342, 0.0003, 0.5546], ["Si", 0.167, 0.1672, 0.5554], ["Si", 0.334, 0.5003, 0.5545], ["Si", 0.4999, 0.834, 0.5541], ["Si", 0.4996, 0.3342, 0.5553], ["Si", 0.668, 0.6668, 0.5549], ["Si", 0.834, 0.0015, 0.5547], ["Si", 0.667, 0.1663, 0.5544], ["Si", 0.8337, 0.5008, 0.5547], ["Si", 1.0, 0.8346, 0.5557], ["Si", 0.0007, 0.3343, 0.5552], ["C", 0.1667, 0.5, 0.5408], ["C", 0.3333, 0.8333, 0.5408], ["C", 0.1667, 1.0, 0.5408], ["C", 0.3333, 0.3333, 0.5408], ["C", 0.5, 0.6667, 0.5408], ["C", 0.5, 0.1667, 0.5408], ["C", 0.6667, 0.5, 0.5408], ["C", 0.8333, 0.8333, 0.5408], ["C", 0.6667, 1.0, 0.5408], ["C", 0.8333, 0.3333, 0.5408], ["C", 0.0, 0.6667, 0.5408], ["C", 0.0, 0.1667, 0.5408], ["Si", 0.1667, 0.5, 0.4986], ["Si", 0.3333, 0.8333, 0.4986], ["Si", 0.1667, 1.0, 0.4986], ["Si", 0.3333, 0.3333, 0.4986], ["Si", 0.5, 0.6667, 0.4986], ["Si", 0.5, 0.1667, 0.4986], ["Si", 0.6667, 0.5, 0.4986], ["Si", 0.8333, 0.8333, 0.4986], ["Si", 0.6667, 1.0, 0.4986], ["Si", 0.8333, 0.3333, 0.4986], ["Si", 0.0, 0.6667, 0.4986], ["Si", 0.0, 0.1667, 0.4986], ["C", 0.1667, 0.6667, 0.4845], ["C", 0.3333, 0.0, 0.4845], ["C", 0.1667, 0.1667, 0.4845], ["C", 0.3333, 0.5, 0.4845], ["C", 0.5, 0.8333, 0.4845], ["C", 0.5, 0.3333, 0.4845], ["C", 0.6667, 0.6667, 0.4845], ["C", 0.8333, 0.0, 0.4845], ["C", 0.6667, 0.1667, 0.4845], ["C", 0.8333, 0.5, 0.4845], ["C", 0.0, 0.8333, 0.4845], ["C", 0.0, 0.3333, 0.4845], ["Si", 0.1667, 0.6667, 0.4425], ["Si", 0.3333, 0.0, 0.4425], ["Si", 0.1667, 0.1667, 0.4425], ["Si", 0.3333, 0.5, 0.4425], ["Si", 0.5, 0.8333, 0.4425], ["Si", 0.5, 0.3333, 0.4425], ["Si", 0.6667, 0.6667, 0.4425], ["Si", 0.8333, 0.0, 0.4425], ["Si", 0.6667, 0.1667, 0.4425], ["Si", 0.8333, 0.5, 0.4425], ["Si", 0.0, 0.8333, 0.4425], ["Si", 0.0, 0.3333, 0.4425], ["C", 1.0, 0.5, 0.4286], ["C", 0.1667, 0.8333, 0.4286], ["C", 0.0, 0.0, 0.4286], ["C", 0.1667, 0.3333, 0.4286], ["C", 0.3333, 0.6667, 0.4286], ["C", 0.3333, 0.1667, 0.4286], ["C", 0.5, 0.5, 0.4286], ["C", 0.6667, 0.8333, 0.4286], ["C", 0.5, 1.0, 0.4286], ["C", 0.6667, 0.3333, 0.4286], ["C", 0.8333, 0.6667, 0.4286], ["C", 0.8333, 0.1667, 0.4286], ["Si", 1.0, 0.5, 0.3864], ["Si", 0.1667, 0.8333, 0.3864], ["Si", 0.0, 0.0, 0.3864], ["Si", 0.1667, 0.3333, 0.3864], ["Si", 0.3333, 0.6667, 0.3864], ["Si", 0.3333, 0.1667, 0.3864], ["Si", 0.5, 0.5, 0.3864], ["Si", 0.6667, 0.8333, 0.3864], ["Si", 0.5, 1.0, 0.3864], ["Si", 0.6667, 0.3333, 0.3864], ["Si", 0.8333, 0.6667, 0.3864], ["Si", 0.8333, 0.1667, 0.3864], ["C", 0.1667, 0.6667, 0.3723], ["C", 0.3333, 0.0, 0.3723], ["C", 0.1667, 0.1667, 0.3723], ["C", 0.3333, 0.5, 0.3723], ["C", 0.5, 0.8333, 0.3723], ["C", 0.5, 0.3333, 0.3723], ["C", 0.6667, 0.6667, 0.3723], ["C", 0.8333, 0.0, 0.3723], ["C", 0.6667, 0.1667, 0.3723], ["C", 0.8333, 0.5, 0.3723], ["C", 0.0, 0.8333, 0.3723], ["C", 0.0, 0.3333, 0.3723], ["H", 0.1667, 0.6667, 0.3484], ["H", 0.3333, 0.0, 0.3484], ["H", 0.1667, 0.1667, 0.3484], ["H", 0.3333, 0.5, 0.3484], ["H", 0.5, 0.8333, 0.3484], ["H", 0.5, 0.3333, 0.3484], ["H", 0.6667, 0.6667, 0.3484], ["H", 0.8333, 0.0, 0.3484], ["H", 0.6667, 0.1667, 0.3484], ["H", 0.8333, 0.5, 0.3484], ["H", 0.0, 0.8333, 0.3484], ["H", 0.0, 0.3333, 0.3484], ["Si", 0.0001, 0.5109, 0.0004], ["Si", 0.1677, 0.8387, 0.0014], ["Si", 0.9989, 0.0006, 0.0004], ["Si", 0.1643, 0.3327, 1.0], ["Si", 0.3235, 0.6596, 0.9981], ["Si", 0.3308, 0.1681, 0.0009], ["Si", 0.4967, 0.5059, 0.0003], ["Si", 0.6646, 0.8364, 0.0071], ["Si", 0.4929, 0.0053, 0.9981], ["Si", 0.6656, 0.3464, 0.9983], ["Si", 0.8341, 0.6755, 0.999], ["Si", 0.8306, 0.1741, 0.9988], ["C", 0.1679, 0.6721, 0.0148], ["C", 0.3328, 0.0034, 0.0157], ["C", 0.163, 0.1662, 0.0144], ["C", 0.3297, 0.5001, 0.0146], ["C", 0.4952, 0.8348, 0.0113], ["C", 0.4975, 0.3381, 0.0135], ["C", 0.6672, 0.6708, 0.0147], ["C", 0.8324, 0.0055, 0.0136], ["C", 0.6628, 0.1725, 0.0117], ["C", 0.832, 0.5077, 0.0136], ["C", 0.9991, 0.8361, 0.0143], ["C", 0.9982, 0.3387, 0.0131], ["Si", 0.1671, 0.6673, 0.0563], ["Si", 0.3336, 0.0008, 0.0567], ["Si", 0.1663, 0.1664, 0.0563], ["Si", 0.3321, 0.4995, 0.0561], ["Si", 0.4981, 0.8334, 0.056], ["Si", 0.4995, 0.3338, 0.0558], ["Si", 0.6671, 0.6668, 0.057], ["Si", 0.8339, 0.0015, 0.0567], ["Si", 0.6656, 0.1684, 0.0551], ["Si", 0.8332, 0.5015, 0.0558], ["Si", 0.0002, 0.8335, 0.0563], ["Si", 0.9999, 0.3347, 0.0556], ["C", 0.1667, 0.5, 0.07], ["C", 0.3333, 0.8333, 0.07], ["C", 0.1667, 1.0, 0.07], ["C", 0.3333, 0.3333, 0.07], ["C", 0.5, 0.6667, 0.07], ["C", 0.5, 0.1667, 0.07], ["C", 0.6667, 0.5, 0.07], ["C", 0.8333, 0.8333, 0.07], ["C", 0.6667, 1.0, 0.07], ["C", 0.8333, 0.3333, 0.07], ["C", 0.0, 0.6667, 0.07], ["C", 0.0, 0.1667, 0.07], ["Si", 0.1667, 0.5, 0.1122], ["Si", 0.3333, 0.8333, 0.1122], ["Si", 0.1667, 1.0, 0.1122], ["Si", 0.3333, 0.3333, 0.1122], ["Si", 0.5, 0.6667, 0.1122], ["Si", 0.5, 0.1667, 0.1122], ["Si", 0.6667, 0.5, 0.1122], ["Si", 0.8333, 0.8333, 0.1122], ["Si", 0.6667, 1.0, 0.1122], ["Si", 0.8333, 0.3333, 0.1122], ["Si", 0.0, 0.6667, 0.1122], ["Si", 0.0, 0.1667, 0.1122], ["C", 0.1667, 0.6667, 0.1263], ["C", 0.3333, 0.0, 0.1263], ["C", 0.1667, 0.1667, 0.1263], ["C", 0.3333, 0.5, 0.1263], ["C", 0.5, 0.8333, 0.1263], ["C", 0.5, 0.3333, 0.1263], ["C", 0.6667, 0.6667, 0.1263], ["C", 0.8333, 0.0, 0.1263], ["C", 0.6667, 0.1667, 0.1263], ["C", 0.8333, 0.5, 0.1263], ["C", 0.0, 0.8333, 0.1263], ["C", 0.0, 0.3333, 0.1263], ["Si", 0.1667, 0.6667, 0.1684], ["Si", 0.3333, 0.0, 0.1684], ["Si", 0.1667, 0.1667, 0.1684], ["Si", 0.3333, 0.5, 0.1684], ["Si", 0.5, 0.8333, 0.1684], ["Si", 0.5, 0.3333, 0.1684], ["Si", 0.6667, 0.6667, 0.1684], ["Si", 0.8333, 0.0, 0.1684], ["Si", 0.6667, 0.1667, 0.1684], ["Si", 0.8333, 0.5, 0.1684], ["Si", 0.0, 0.8333, 0.1684], ["Si", 0.0, 0.3333, 0.1684], ["C", 1.0, 0.5, 0.1823], ["C", 0.1667, 0.8333, 0.1823], ["C", 0.0, 0.0, 0.1823], ["C", 0.1667, 0.3333, 0.1823], ["C", 0.3333, 0.6667, 0.1823], ["C", 0.3333, 0.1667, 0.1823], ["C", 0.5, 0.5, 0.1823], ["C", 0.6667, 0.8333, 0.1823], ["C", 0.5, 1.0, 0.1823], ["C", 0.6667, 0.3333, 0.1823], ["C", 0.8333, 0.6667, 0.1823], ["C", 0.8333, 0.1667, 0.1823], ["Si", 1.0, 0.5, 0.2245], ["Si", 0.1667, 0.8333, 0.2245], ["Si", 0.0, 0.0, 0.2245], ["Si", 0.1667, 0.3333, 0.2245], ["Si", 0.3333, 0.6667, 0.2245], ["Si", 0.3333, 0.1667, 0.2245], ["Si", 0.5, 0.5, 0.2245], ["Si", 0.6667, 0.8333, 0.2245], ["Si", 0.5, 1.0, 0.2245], ["Si", 0.6667, 0.3333, 0.2245], ["Si", 0.8333, 0.6667, 0.2245], ["Si", 0.8333, 0.1667, 0.2245], ["C", 0.1667, 0.6667, 0.2386], ["C", 0.3333, 0.0, 0.2386], ["C", 0.1667, 0.1667, 0.2386], ["C", 0.3333, 0.5, 0.2386], ["C", 0.5, 0.8333, 0.2386], ["C", 0.5, 0.3333, 0.2386], ["C", 0.6667, 0.6667, 0.2386], ["C", 0.8333, 0.0, 0.2386], ["C", 0.6667, 0.1667, 0.2386], ["C", 0.8333, 0.5, 0.2386], ["C", 0.0, 0.8333, 0.2386], ["C", 0.0, 0.3333, 0.2386], ["H", 0.1667, 0.6667, 0.2624], ["H", 0.3333, 0.0, 0.2624], ["H", 0.1667, 0.1667, 0.2624], ["H", 0.3333, 0.5, 0.2624], ["H", 0.5, 0.8333, 0.2624], ["H", 0.5, 0.3333, 0.2624], ["H", 0.6667, 0.6667, 0.2624], ["H", 0.8333, 0.0, 0.2624], ["H", 0.6667, 0.1667, 0.2624], ["H", 0.8333, 0.5, 0.2624], ["H", 0.0, 0.8333, 0.2624], ["H", 0.0, 0.3333, 0.2624], ["N", 0.8957, 0.66, 0.7587], ["O", 0.2835, 0.7641, 0.7301], ["O", 0.1823, 0.6918, 0.9149], ["O", 0.4281, 0.0382, 0.7508], ["O", 0.7542, 0.2928, 0.7519], ["O", 0.8561, 0.7797, 0.8152], ["O", 0.4209, 0.6175, 0.7379], ["O", 0.8271, 0.1719, 0.9629], ["O", 0.6565, 0.5055, 0.8575], ["Si", 0.6746, 0.4112, 0.9274], ["Ga", 0.1206, 0.9078, 0.8832], ["O", 0.9852, 0.0377, 0.6495], ["Si", 0.6555, 0.8309, 0.8968], ["O", 0.3459, 0.819, 0.8699], ["N", 0.0398, 0.2417, 0.6963], ["Ga", 0.884, 0.5477, 0.8754], ["O", 0.3243, 0.1465, 0.9648], ["Si", 0.6799, 0.4019, 0.8327], ["Si", 0.5342, 0.6959, 0.6637], ["O", 0.459, 0.9996, 0.9621], ["N", 0.4944, 0.8033, 0.6916], ["O", 0.497, 0.8087, 0.7791], ["Ga", 0.5432, 0.4107, 0.7836], ["Si", 0.5518, 0.7128, 0.7607], ["Si", 0.8381, 0.2134, 0.7684], ["O", 0.1415, 0.8877, 0.7425], ["N", 0.9755, 0.4917, 0.6499], ["O", 0.4151, 0.2777, 0.8785], ["O", 0.8334, 0.4934, 0.9136], ["Si", 0.9844, 0.7726, 0.7295], ["O", 0.6529, 0.6939, 0.6897], ["Si", 0.7879, 0.6596, 0.7881], ["N", 0.2938, 0.0148, 0.9117], ["O", 0.0055, 0.693, 0.7003], ["Si", 0.5118, 0.4577, 0.8793], ["O", 0.9201, 0.0237, 0.8466], ["O", 0.0399, 0.169, 0.9143], ["N", 0.1985, 0.3481, 0.7537], ["Si", 0.5973, 0.9346, 0.8021], ["N", 0.1748, 0.0428, 0.8482], ["O", 0.6296, 0.1195, 0.7003], ["O", 0.2324, 0.5417, 0.695], ["Si", 0.2046, 0.3851, 0.6835], ["O", 0.7759, 0.9877, 0.6907], ["O", 0.0778, 0.4239, 0.9248], ["Si", 0.355, 0.6825, 0.7132], ["O", 0.1608, 0.3079, 0.9646], ["O", 0.5142, 0.5415, 0.6477], ["N", 0.7615, 0.887, 0.9282], ["Si", 0.3353, 0.9978, 0.6612], ["O", 0.7333, 0.7842, 0.8705], ["Ga", 0.4206, 0.5811, 0.9375], ["O", 0.4841, 0.1002, 0.8668], ["O", 0.6896, 0.8373, 0.7423], ["Si", 0.9183, 0.586, 0.6731], ["O", 0.9791, 0.9852, 0.9637], ["Si", 0.3154, 0.3036, 0.7336], ["Si", 0.7495, 0.8358, 0.7094], ["Si", 0.0876, 0.1365, 0.8392], ["O", 0.5893, 0.4912, 0.9122], ["O", 0.3773, 0.671, 0.6456], ["O", 0.8339, 0.7028, 0.9628], ["O", 0.3261, 0.993, 0.6969], ["Si", 0.2964, 0.9219, 0.7304], ["O", 0.0103, 0.5465, 0.965], ["Si", 0.1519, 0.3242, 0.9281], ["O", 0.502, 0.6994, 0.906], ["O", 0.1911, 0.8555, 0.6476], ["N", 0.7563, 0.4921, 0.8002], ["O", 0.1855, 0.5434, 0.8653], ["Si", 0.8168, 0.3345, 0.662], ["O", 0.4676, 0.3182, 0.7462], ["Si", 0.141, 0.5782, 0.9417], ["O", 0.6579, 0.8395, 0.6444], ["Si", 0.2531, 0.4566, 0.8493], ["O", 0.9829, 0.8452, 0.9126], ["O", 0.6743, 0.3871, 0.9632], ["O", 0.3341, 0.141, 0.6479], ["O", 0.4193, 0.5101, 0.8593], ["O", 0.5137, 0.5341, 0.9654], ["Ga", 0.3648, 0.1517, 0.8383], ["O", 0.3138, 0.4104, 0.9158], ["Ga", 0.5784, 0.1875, 0.7328], ["O", 0.7136, 0.0882, 0.7881], ["Ga", 0.8791, 0.0825, 0.9364], ["N", 0.2989, 0.6307, 0.961], ["O", 0.3355, 0.3708, 0.7], ["Si", 0.7996, 0.8596, 0.8385], ["N", 0.9786, 0.3673, 0.7835], ["Si", 0.4391, 0.1576, 0.8973], ["O", 0.6733, 0.3182, 0.6451], ["O", 0.1769, 0.8581, 0.9649], ["Ga", 0.8961, 0.4884, 0.7736], ["Si", 0.497, 0.9536, 0.8617], ["O", 0.8126, 0.4266, 0.6914], ["O", 0.8517, 0.6583, 0.6497], ["Si", 0.5851, 0.9776, 0.6799], ["Si", 0.3117, 0.0003, 0.9487], ["O", 0.6732, 0.8644, 0.8208], ["O", 0.7969, 0.3809, 0.8514], ["N", 0.8319, 0.1844, 0.6508], ["N", 0.4924, 0.9979, 0.6496], ["N", 0.5117, 0.2871, 0.8163], ["Si", 0.135, 0.3537, 0.7889], ["O", 0.0939, 0.195, 0.8045], ["O", 0.6271, 0.9572, 0.881], ["N", 0.0565, 0.7148, 0.8659], ["O", 0.1504, 0.2876, 0.8577], ["N", 0.6101, 0.6122, 0.7794], ["Si", 0.0623, 0.2014, 0.7327], ["Si", 0.9205, 0.1153, 0.6714], ["O", 0.1899, 0.3575, 0.6479], ["O", 0.2494, 0.4736, 0.8126], ["O", 0.1746, 0.137, 0.7295], ["O", 0.9052, 0.1325, 0.7484], ["Si", 0.1893, 0.6862, 0.8786], ["Si", 0.8892, 0.841, 0.9399], ["O", 0.9103, 0.8626, 0.7159], ["O", 0.5805, 0.241, 0.9172], ["O", 0.5041, 0.9659, 0.8258]]}, "structure_after_r2scan": {"lattice_angstrom": [[9.228, 5.328, 0.0], [-9.228, 5.328, 0.0], [0.0, 0.0, 44.862]], "sites_fractional": [["Si", 1.0, 0.4981, 0.6113], ["Si", 0.1659, 0.8323, 0.6099], ["Si", 0.9983, 0.0046, 0.6122], ["Si", 0.1741, 0.3379, 0.6109], ["Si", 0.3419, 0.6668, 0.6106], ["Si", 0.332, 0.1631, 0.6114], ["Si", 0.5028, 0.5059, 0.6118], ["Si", 0.6683, 0.8343, 0.6084], ["Si", 0.5004, 0.9964, 0.61], ["Si", 0.6666, 0.329, 0.6094], ["Si", 0.8358, 0.6619, 0.6129], ["Si", 0.8342, 0.1664, 0.6112], ["C", 0.1692, 0.6659, 0.5983], ["C", 0.3338, 0.9991, 0.5962], ["C", 0.1679, 0.1669, 0.5978], ["C", 0.3362, 0.4999, 0.5957], ["C", 0.5019, 0.834, 0.5951], ["C", 0.4991, 0.3334, 0.5989], ["C", 0.6723, 0.6669, 0.5971], ["C", 0.8347, 0.002, 0.5966], ["C", 0.6672, 0.1633, 0.5962], ["C", 0.8336, 0.4985, 0.5963], ["C", 0.9988, 0.8346, 0.5987], ["C", 0.0031, 0.333, 0.5975], ["Si", 0.1672, 0.6661, 0.5553], ["Si", 0.3335, 0.9999, 0.5545], ["Si", 0.1669, 0.1666, 0.5552], ["Si", 0.3338, 0.4999, 0.5545], ["Si", 0.5, 0.8336, 0.5541], ["Si", 0.4993, 0.3336, 0.5554], ["Si", 0.668, 0.6661, 0.555], ["Si", 0.8336, 0.0008, 0.5546], ["Si", 0.6669, 0.1654, 0.5545], ["Si", 0.8332, 0.5001, 0.5548], ["Si", 0.999, 0.8335, 0.5555], ["Si", 0.0006, 0.3333, 0.5552], ["C", 0.1667, 0.5, 0.5408], ["C", 0.3333, 0.8333, 0.5408], ["C", 0.1667, 1.0, 0.5408], ["C", 0.3333, 0.3333, 0.5408], ["C", 0.5, 0.6667, 0.5408], ["C", 0.5, 0.1667, 0.5408], ["C", 0.6667, 0.5, 0.5408], ["C", 0.8333, 0.8333, 0.5408], ["C", 0.6667, 1.0, 0.5408], ["C", 0.8333, 0.3333, 0.5408], ["C", 0.0, 0.6667, 0.5408], ["C", 0.0, 0.1667, 0.5408], ["Si", 0.1667, 0.5, 0.4986], ["Si", 0.3333, 0.8333, 0.4986], ["Si", 0.1667, 1.0, 0.4986], ["Si", 0.3333, 0.3333, 0.4986], ["Si", 0.5, 0.6667, 0.4986], ["Si", 0.5, 0.1667, 0.4986], ["Si", 0.6667, 0.5, 0.4986], ["Si", 0.8333, 0.8333, 0.4986], ["Si", 0.6667, 1.0, 0.4986], ["Si", 0.8333, 0.3333, 0.4986], ["Si", 0.0, 0.6667, 0.4986], ["Si", 0.0, 0.1667, 0.4986], ["C", 0.1667, 0.6667, 0.4845], ["C", 0.3333, 0.0, 0.4845], ["C", 0.1667, 0.1667, 0.4845], ["C", 0.3333, 0.5, 0.4845], ["C", 0.5, 0.8333, 0.4845], ["C", 0.5, 0.3333, 0.4845], ["C", 0.6667, 0.6667, 0.4845], ["C", 0.8333, 0.0, 0.4845], ["C", 0.6667, 0.1667, 0.4845], ["C", 0.8333, 0.5, 0.4845], ["C", 0.0, 0.8333, 0.4845], ["C", 0.0, 0.3333, 0.4845], ["Si", 0.1667, 0.6667, 0.4425], ["Si", 0.3333, 0.0, 0.4425], ["Si", 0.1667, 0.1667, 0.4425], ["Si", 0.3333, 0.5, 0.4425], ["Si", 0.5, 0.8333, 0.4425], ["Si", 0.5, 0.3333, 0.4425], ["Si", 0.6667, 0.6667, 0.4425], ["Si", 0.8333, 0.0, 0.4425], ["Si", 0.6667, 0.1667, 0.4425], ["Si", 0.8333, 0.5, 0.4425], ["Si", 0.0, 0.8333, 0.4425], ["Si", 0.0, 0.3333, 0.4425], ["C", 1.0, 0.5, 0.4286], ["C", 0.1667, 0.8333, 0.4286], ["C", 0.0, 0.0, 0.4286], ["C", 0.1667, 0.3333, 0.4286], ["C", 0.3333, 0.6667, 0.4286], ["C", 0.3333, 0.1667, 0.4286], ["C", 0.5, 0.5, 0.4286], ["C", 0.6667, 0.8333, 0.4286], ["C", 0.5, 1.0, 0.4286], ["C", 0.6667, 0.3333, 0.4286], ["C", 0.8333, 0.6667, 0.4286], ["C", 0.8333, 0.1667, 0.4286], ["Si", 1.0, 0.5, 0.3864], ["Si", 0.1667, 0.8333, 0.3864], ["Si", 0.0, 0.0, 0.3864], ["Si", 0.1667, 0.3333, 0.3864], ["Si", 0.3333, 0.6667, 0.3864], ["Si", 0.3333, 0.1667, 0.3864], ["Si", 0.5, 0.5, 0.3864], ["Si", 0.6667, 0.8333, 0.3864], ["Si", 0.5, 1.0, 0.3864], ["Si", 0.6667, 0.3333, 0.3864], ["Si", 0.8333, 0.6667, 0.3864], ["Si", 0.8333, 0.1667, 0.3864], ["C", 0.1667, 0.6667, 0.3723], ["C", 0.3333, 0.0, 0.3723], ["C", 0.1667, 0.1667, 0.3723], ["C", 0.3333, 0.5, 0.3723], ["C", 0.5, 0.8333, 0.3723], ["C", 0.5, 0.3333, 0.3723], ["C", 0.6667, 0.6667, 0.3723], ["C", 0.8333, 0.0, 0.3723], ["C", 0.6667, 0.1667, 0.3723], ["C", 0.8333, 0.5, 0.3723], ["C", 0.0, 0.8333, 0.3723], ["C", 0.0, 0.3333, 0.3723], ["H", 0.1667, 0.6667, 0.3484], ["H", 0.3333, 0.0, 0.3484], ["H", 0.1667, 0.1667, 0.3484], ["H", 0.3333, 0.5, 0.3484], ["H", 0.5, 0.8333, 0.3484], ["H", 0.5, 0.3333, 0.3484], ["H", 0.6667, 0.6667, 0.3484], ["H", 0.8333, 0.0, 0.3484], ["H", 0.6667, 0.1667, 0.3484], ["H", 0.8333, 0.5, 0.3484], ["H", 0.0, 0.8333, 0.3484], ["H", 0.0, 0.3333, 0.3484], ["Si", 0.9997, 0.5065, 0.0001], ["Si", 0.1667, 0.8339, 0.0015], ["Si", 0.9982, 0.9959, 0.0004], ["Si", 0.1635, 0.3278, 1.0], ["Si", 0.3232, 0.6545, 0.9979], ["Si", 0.3304, 0.1636, 0.0005], ["Si", 0.4969, 0.5015, 0.0001], ["Si", 0.6644, 0.8325, 0.0065], ["Si", 0.4928, 0.0003, 0.9985], ["Si", 0.665, 0.3403, 0.9983], ["Si", 0.8338, 0.6705, 0.9993], ["Si", 0.8294, 0.1685, 0.9987], ["C", 0.1672, 0.6679, 0.0146], ["C", 0.3321, 0.9997, 0.0156], ["C", 0.163, 0.1623, 0.0143], ["C", 0.3295, 0.4958, 0.0145], ["C", 0.4949, 0.8307, 0.0114], ["C", 0.4972, 0.3338, 0.0133], ["C", 0.6667, 0.6672, 0.0147], ["C", 0.8322, 0.0015, 0.0137], ["C", 0.6626, 0.1684, 0.0119], ["C", 0.8314, 0.5028, 0.0134], ["C", 0.9989, 0.8323, 0.0145], ["C", 0.9976, 0.3347, 0.0128], ["Si", 0.167, 0.6665, 0.0561], ["Si", 0.3334, 0.0003, 0.0566], ["Si", 0.1664, 0.1655, 0.0561], ["Si", 0.3319, 0.4986, 0.0559], ["Si", 0.4982, 0.8325, 0.056], ["Si", 0.4991, 0.3329, 0.0556], ["Si", 0.667, 0.6664, 0.0569], ["Si", 0.8337, 0.0007, 0.0566], ["Si", 0.6656, 0.1676, 0.0551], ["Si", 0.8332, 0.5007, 0.0557], ["Si", 0.0002, 0.833, 0.0563], ["Si", 0.9996, 0.334, 0.0554], ["C", 0.1667, 0.5, 0.07], ["C", 0.3333, 0.8333, 0.07], ["C", 0.1667, 1.0, 0.07], ["C", 0.3333, 0.3333, 0.07], ["C", 0.5, 0.6667, 0.07], ["C", 0.5, 0.1667, 0.07], ["C", 0.6667, 0.5, 0.07], ["C", 0.8333, 0.8333, 0.07], ["C", 0.6667, 1.0, 0.07], ["C", 0.8333, 0.3333, 0.07], ["C", 0.0, 0.6667, 0.07], ["C", 0.0, 0.1667, 0.07], ["Si", 0.1667, 0.5, 0.1122], ["Si", 0.3333, 0.8333, 0.1122], ["Si", 0.1667, 1.0, 0.1122], ["Si", 0.3333, 0.3333, 0.1122], ["Si", 0.5, 0.6667, 0.1122], ["Si", 0.5, 0.1667, 0.1122], ["Si", 0.6667, 0.5, 0.1122], ["Si", 0.8333, 0.8333, 0.1122], ["Si", 0.6667, 1.0, 0.1122], ["Si", 0.8333, 0.3333, 0.1122], ["Si", 0.0, 0.6667, 0.1122], ["Si", 0.0, 0.1667, 0.1122], ["C", 0.1667, 0.6667, 0.1263], ["C", 0.3333, 0.0, 0.1263], ["C", 0.1667, 0.1667, 0.1263], ["C", 0.3333, 0.5, 0.1263], ["C", 0.5, 0.8333, 0.1263], ["C", 0.5, 0.3333, 0.1263], ["C", 0.6667, 0.6667, 0.1263], ["C", 0.8333, 0.0, 0.1263], ["C", 0.6667, 0.1667, 0.1263], ["C", 0.8333, 0.5, 0.1263], ["C", 0.0, 0.8333, 0.1263], ["C", 0.0, 0.3333, 0.1263], ["Si", 0.1667, 0.6667, 0.1684], ["Si", 0.3333, 0.0, 0.1684], ["Si", 0.1667, 0.1667, 0.1684], ["Si", 0.3333, 0.5, 0.1684], ["Si", 0.5, 0.8333, 0.1684], ["Si", 0.5, 0.3333, 0.1684], ["Si", 0.6667, 0.6667, 0.1684], ["Si", 0.8333, 0.0, 0.1684], ["Si", 0.6667, 0.1667, 0.1684], ["Si", 0.8333, 0.5, 0.1684], ["Si", 0.0, 0.8333, 0.1684], ["Si", 0.0, 0.3333, 0.1684], ["C", 1.0, 0.5, 0.1823], ["C", 0.1667, 0.8333, 0.1823], ["C", 0.0, 0.0, 0.1823], ["C", 0.1667, 0.3333, 0.1823], ["C", 0.3333, 0.6667, 0.1823], ["C", 0.3333, 0.1667, 0.1823], ["C", 0.5, 0.5, 0.1823], ["C", 0.6667, 0.8333, 0.1823], ["C", 0.5, 1.0, 0.1823], ["C", 0.6667, 0.3333, 0.1823], ["C", 0.8333, 0.6667, 0.1823], ["C", 0.8333, 0.1667, 0.1823], ["Si", 1.0, 0.5, 0.2245], ["Si", 0.1667, 0.8333, 0.2245], ["Si", 0.0, 0.0, 0.2245], ["Si", 0.1667, 0.3333, 0.2245], ["Si", 0.3333, 0.6667, 0.2245], ["Si", 0.3333, 0.1667, 0.2245], ["Si", 0.5, 0.5, 0.2245], ["Si", 0.6667, 0.8333, 0.2245], ["Si", 0.5, 1.0, 0.2245], ["Si", 0.6667, 0.3333, 0.2245], ["Si", 0.8333, 0.6667, 0.2245], ["Si", 0.8333, 0.1667, 0.2245], ["C", 0.1667, 0.6667, 0.2386], ["C", 0.3333, 0.0, 0.2386], ["C", 0.1667, 0.1667, 0.2386], ["C", 0.3333, 0.5, 0.2386], ["C", 0.5, 0.8333, 0.2386], ["C", 0.5, 0.3333, 0.2386], ["C", 0.6667, 0.6667, 0.2386], ["C", 0.8333, 0.0, 0.2386], ["C", 0.6667, 0.1667, 0.2386], ["C", 0.8333, 0.5, 0.2386], ["C", 0.0, 0.8333, 0.2386], ["C", 0.0, 0.3333, 0.2386], ["H", 0.1667, 0.6667, 0.2624], ["H", 0.3333, 0.0, 0.2624], ["H", 0.1667, 0.1667, 0.2624], ["H", 0.3333, 0.5, 0.2624], ["H", 0.5, 0.8333, 0.2624], ["H", 0.5, 0.3333, 0.2624], ["H", 0.6667, 0.6667, 0.2624], ["H", 0.8333, 0.0, 0.2624], ["H", 0.6667, 0.1667, 0.2624], ["H", 0.8333, 0.5, 0.2624], ["H", 0.0, 0.8333, 0.2624], ["H", 0.0, 0.3333, 0.2624], ["N", 0.9055, 0.6293, 0.7595], ["O", 0.2773, 0.7323, 0.7323], ["O", 0.1879, 0.6761, 0.9135], ["O", 0.4293, 0.0113, 0.7502], ["O", 0.7564, 0.2621, 0.7527], ["O", 0.8544, 0.7486, 0.8151], ["O", 0.4235, 0.5922, 0.7373], ["O", 0.8202, 0.1573, 0.9628], ["O", 0.6553, 0.4794, 0.8565], ["Si", 0.6737, 0.3909, 0.927], ["Ga", 0.1217, 0.8836, 0.8836], ["O", 0.9872, 0.0287, 0.6483], ["Si", 0.6572, 0.8092, 0.8965], ["O", 0.3461, 0.7927, 0.8674], ["N", 0.047, 0.2276, 0.6957], ["Ga", 0.8841, 0.5214, 0.8748], ["O", 0.3244, 0.1383, 0.9643], ["Si", 0.6789, 0.3729, 0.8323], ["Si", 0.5361, 0.6942, 0.6634], ["O", 0.4588, 0.9906, 0.9625], ["N", 0.4864, 0.7913, 0.6924], ["O", 0.4933, 0.7742, 0.7799], ["Ga", 0.5468, 0.3832, 0.783], ["Si", 0.5542, 0.6861, 0.7602], ["Si", 0.8419, 0.1808, 0.7679], ["O", 0.1432, 0.8678, 0.7417], ["N", 0.9739, 0.481, 0.6493], ["O", 0.4164, 0.2535, 0.8778], ["O", 0.8321, 0.4735, 0.9131], ["Si", 0.9857, 0.7425, 0.73], ["O", 0.6474, 0.6848, 0.6898], ["Si", 0.7919, 0.6299, 0.7876], ["N", 0.2962, 0.9957, 0.9117], ["O", 0.0134, 0.6755, 0.6996], ["Si", 0.5125, 0.4331, 0.8784], ["O", 0.9188, 0.9955, 0.8448], ["O", 0.0332, 0.1562, 0.9144], ["N", 0.2061, 0.3183, 0.7534], ["Si", 0.5981, 0.9026, 0.8019], ["N", 0.175, 0.0151, 0.8482], ["O", 0.6218, 0.1049, 0.7005], ["O", 0.2368, 0.5223, 0.6948], ["Si", 0.2101, 0.3671, 0.6827], ["O", 0.8056, 0.9753, 0.6937], ["O", 0.0737, 0.4113, 0.9251], ["Si", 0.3552, 0.6592, 0.714], ["O", 0.1568, 0.2965, 0.9648], ["O", 0.5124, 0.5379, 0.6474], ["N", 0.7616, 0.8714, 0.928], ["Si", 0.317, 0.985, 0.6592], ["O", 0.7367, 0.7593, 0.8711], ["Ga", 0.4162, 0.5654, 0.9372], ["O", 0.4841, 0.0741, 0.8665], ["O", 0.6874, 0.8175, 0.7426], ["Si", 0.9182, 0.5729, 0.6725], ["O", 0.9771, 0.9765, 0.9637], ["Si", 0.3212, 0.2795, 0.7318], ["Si", 0.7547, 0.8214, 0.71], ["Si", 0.0876, 0.1073, 0.8385], ["O", 0.5858, 0.4672, 0.9116], ["O", 0.3785, 0.6696, 0.6454], ["O", 0.8361, 0.6934, 0.963], ["O", 0.3395, 0.9529, 0.6953], ["Si", 0.2954, 0.8914, 0.7317], ["O", 0.011, 0.5407, 0.9645], ["Si", 0.1461, 0.3101, 0.9283], ["O", 0.5028, 0.6791, 0.9054], ["O", 0.1727, 0.845, 0.647], ["N", 0.7568, 0.4611, 0.7998], ["O", 0.1829, 0.5161, 0.8647], ["Si", 0.8174, 0.3221, 0.6619], ["O", 0.474, 0.2898, 0.7444], ["Si", 0.1404, 0.5676, 0.9414], ["O", 0.6604, 0.8352, 0.6444], ["Si", 0.2505, 0.428, 0.8489], ["O", 0.9866, 0.8318, 0.9132], ["O", 0.6721, 0.3723, 0.9628], ["O", 0.3201, 0.1319, 0.6485], ["O", 0.417, 0.4838, 0.8592], ["O", 0.5147, 0.5275, 0.9651], ["Ga", 0.3638, 0.1242, 0.8378], ["O", 0.3079, 0.3933, 0.9161], ["Ga", 0.5788, 0.1729, 0.7342], ["O", 0.7194, 0.0512, 0.7871], ["Ga", 0.873, 0.0673, 0.9365], ["N", 0.2976, 0.62, 0.9608], ["O", 0.3423, 0.3518, 0.6988], ["Si", 0.7986, 0.8293, 0.8384], ["N", 0.9823, 0.3346, 0.783], ["Si", 0.4417, 0.135, 0.8967], ["O", 0.6745, 0.3091, 0.6452], ["O", 0.176, 0.8504, 0.9649], ["Ga", 0.9003, 0.4561, 0.7743], ["Si", 0.4986, 0.9289, 0.8606], ["O", 0.8134, 0.4141, 0.6913], ["O", 0.8523, 0.649, 0.6498], ["Si", 0.5168, 0.9559, 0.6829], ["Si", 0.3125, 0.9908, 0.949], ["O", 0.6664, 0.8277, 0.8217], ["O", 0.7957, 0.3528, 0.8514], ["N", 0.836, 0.1754, 0.6511], ["N", 0.473, 0.9872, 0.6484], ["N", 0.5115, 0.2577, 0.8157], ["Si", 0.1397, 0.3234, 0.7883], ["O", 0.1019, 0.1656, 0.8037], ["O", 0.6286, 0.9336, 0.88], ["N", 0.0554, 0.6899, 0.8654], ["O", 0.1479, 0.2587, 0.857], ["N", 0.6156, 0.5839, 0.7774], ["Si", 0.0683, 0.1779, 0.7311], ["Si", 0.9199, 0.0996, 0.6716], ["O", 0.1948, 0.3484, 0.6471], ["O", 0.2509, 0.4444, 0.8122], ["O", 0.181, 0.1136, 0.7262], ["O", 0.9142, 0.1051, 0.748], ["Si", 0.1901, 0.6621, 0.8773], ["Si", 0.8919, 0.8305, 0.9401], ["O", 0.9029, 0.8237, 0.7185], ["O", 0.5832, 0.2205, 0.9166], ["O", 0.5106, 0.9461, 0.8248]]}, "definitions": "The barrier for holes is the channel's valence edge less the insulator's, and that for electrons is the insulator's conduction edge less the channel's. By our own rule, the glass's valence edge passes over one filled level for every 20 anions, which in oxides usually puts it 0.2 to 0.7 eV under the highest, and with nitrogen can put it further. Its conduction edge passes over up to as many empty levels that are spread over fewer than ten atoms.", "run_times": ["r²SCAN and HSE06 on the channel's crystal (8 atoms): 8 s on 16 vCPUs (Intel Xeon).", "melt, quench and vibrations of the glass with PET-MAD, 6 runs (120 atoms): 1,147 to 1,505 s each on 4 vCPUs (Intel Xeon).", "r²SCAN relaxation of the glass in the DFT code, 6 runs (120 atoms): 167 to 395 s each on 16 vCPUs (AMD EPYC).", "levels of the glass in the DFT code, once with HSE06 and twice with dielectric-dependent PBE0, 6 runs (120 atoms): 233 to 493 s each on 16 vCPUs (AMD EPYC, Intel Xeon).", "melt and quench of the insulator on the channel with PET-MAD, 10 runs (288 atoms): 742 to 2,166 s each on 16 vCPUs (AMD EPYC, Intel Xeon).", "r²SCAN relaxation of the stack in the DFT code, 10 runs (384 atoms): 125 to 421 s each on 16 vCPUs (AMD EPYC, Intel Xeon)."]}